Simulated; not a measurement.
{"formula": "Ti4BiN", "space_group": "Cmcm", "property": "orbital make-up of the electronic states", "method": {"name": "r²SCAN, with Löwdin's projections of the states", "program": "our DFT code", "known_error": "In our tests on 61 crystals, our DFT code and VASP agreed within 0.05 eV on a centre and 1 point on a share nine times in ten, but another choice of orbitals often changes a share by 10 to 60% of itself, and typically moves a centre by 0.1 eV, or by 0.3 for an early metal's d and 0.7 for a metal's p."}, "notes": ["Our DFT code projects the states on free atoms' orbitals, made orthogonal by Löwdin's method, and our own script averages over energy, so counts and shares are approximate.", "A shell's centre is the mean energy of the middle 80% of its filled states, over all its element's atoms, and its marks are the means around their 10% and 90% points. Its count includes its share of the bonds, so a formally empty shell has one too.", "What a shell has below the lowest energy that is counted, as in the 2s bands of N, O and F, is left out, so its count can be short.", "Energies are from the Fermi level, and states are counted down to −12 eV, or −17 for Bi 6s. A shell may have gaps between its marks, so its centre is a mean and needn't be a level. Weight in a distant band can pull a mark far out, and the centre too.", "Densities of states are of both spins, and are converged to about 5%, except beside narrow peaks and in dips. Those at the Fermi level are averaged over about 0.1 eV, so beside a steep edge they take in its tail.", "The rest of the states lies in shells that aren't named, such as most elements' outer s, or in no orbital, as between the atoms. Most metals' empty p shells aren't projected on, so their neighbours' counts and shares take in part of that weight.", "These states are calculated without spin–orbit coupling, which would split Bi 6p.", "The remaining notes are on the crystal's structure and ground state.", "r²SCAN can give a metal moments that are too large, or that the real one lacks, and can choose the wrong order."], "caution": "The crystal's structure or ground state is in some doubt; see the notes after the results.", "values": {"filled_shells": {"Ti 3d": {"electrons_per_atom": 2.8, "centre_eV": -1.81, "lower_mark_eV": -5.4, "upper_mark_eV": -0.4}, "Bi 6s": {"electrons_per_atom": 1.7, "centre_eV": -11.88, "lower_mark_eV": -12.4, "upper_mark_eV": -9.5}, "Bi 6p": {"electrons_per_atom": 3.9, "centre_eV": -3.58, "lower_mark_eV": -5.2, "upper_mark_eV": -1.8}, "N 2p": {"electrons_per_atom": 4.1, "centre_eV": -5.69, "lower_mark_eV": -6.6, "upper_mark_eV": -4.2}}, "states_at_the_fermi_level_per_eV_per_atom": 0.38, "mean_states_per_eV_per_atom_in_ranges_from_the_fermi_level": {"−1.5 to 0 eV": 0.77, "−0.3 to 0 eV": 0.42, "0 to 0.3 eV": 0.79, "0 to 1.5 eV": 1.09}, "shares_at_the_fermi_level_percent": {"Ti 3d": 89, "Bi 6p": 4, "N 2p": 2, "the rest": 5}, "states_at_the_fermi_level_per_eV_per_atom_of_its_element": {"Ti 3d": 0.51, "Bi 6s": 0.011, "Bi 6p": 0.097, "N 2p": 0.037}}, "structure": {"cell": {"a": 4.055, "b": 16.241, "c": 6.06}, "sites": [["Ti", "4c", 0, 0.0043, 0.25], ["Ti", "4c", 0, 0.1901, 0.25], ["Ti", "8f", 0, 0.4125, 0.507], ["Bi", "4c", 0, 0.8171, 0.25], ["N", "4c", 0, 0.4983, 0.25]], "relaxed_in": "r²SCAN", "starting_structure": "a calculated one from the Alexandria database"}, "ground_state": {"method": "r²SCAN", "program": "our DFT code", "energy_above_hull_meV_per_atom": 96, "magnetic_order": "antiferromagnetic"}, "notes_on_the_results": {"notes": ["Within 1.5 eV of the Fermi level the density of states, per eV and atom and averaged over about 0.1 eV, is highest (1.33) at +1.35 eV. Within 1.5 eV of the Fermi level it is lowest (0.35) at −0.05 eV.", "The remaining notes are on the crystal's structure and ground state.", "Against the structure on which the magnetic orders were first compared, the lowest one's relaxation strains the crystal by up to 2.7% and shifts atoms by up to 0.09 Å."]}, "run_times": {"this_property": ["Our DFT code, r²SCAN single point with density of states (12 atoms, 486 k-points, 3,179-point k-mesh for the density of states, spin-polarised): 4.1 min on 16 vCPUs (AMD EPYC)."]}}